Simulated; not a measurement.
{"formula": "Ca3CeMn4O12", "space_group": "Pm", "property": "band gap", "method": {"name": "HSE06, without phonons or spin–orbit coupling", "program": "dft"}, "notes": ["HSE06 exaggerates a metal's splitting of the spins, and can make a half-metal of one that really has no such gap, or no moments.", "The calculation keeps the crystal's symmetry, so it could miss a gap that needs orbitals or charges to order, or atoms to pair.", "The remaining notes are on the crystal's structure and ground state.", "r²SCAN+U can choose the wrong magnetic order, or give one to a crystal that really has none."], "caution": "Some of these results are doubtful; see the notes after them.", "structure": {"cell": {"a": 5.322, "b": 7.538, "c": 5.428, "beta": 90.49}, "sites": [["Ca", "1a", 0, 0, 0], ["Ca", "1a", 0.4792, 0, 0.5022], ["Ca", "1b", 0.4994, 0.5, 0.5922], ["Ce", "1b", 0.9813, 0.5, 0.0963], ["Mn", "2c", 0.488, 0.2458, 0.0456], ["Mn", "2c", 0.9925, 0.2462, 0.5485], ["O", "1a", 0.5681, 0, 0.0709], ["O", "1a", 0.9095, 0, 0.567], ["O", "1b", 0.0679, 0.5, 0.5246], ["O", "1b", 0.4043, 0.5, 0.0285], ["O", "2c", 0.1948, 0.2172, 0.2498], ["O", "2c", 0.2848, 0.2106, 0.7542], ["O", "2c", 0.7068, 0.2992, 0.3295], ["O", "2c", 0.7855, 0.296, 0.8438]], "relaxed_in": "r²SCAN+U (U = 1 eV on Ce and 1.7 eV on Mn)", "starting_structure": "a guess, made by putting other elements into another crystal's structure, and relaxing or resizing it with learned potentials"}, "values": {"band_gap_eV": 0.0, "gap_of_one_spin_eV": 3.42, "sizes_of_the_largest_moments_within_atomic_spheres_μB": {"Mn": 3.12}}, "ground_state": {"method": "r²SCAN+U", "program": "dft", "energy_above_hull_meV_per_atom": 11, "band_gap_eV": 0.0, "magnetic_order": "ferromagnetic"}, "notes_on_the_results": {"notes": ["It is a half-metal in HSE06: the minority spin has a gap of 3.42 eV, with the Fermi level about 2.4 eV above the gap's lower edge.", "In r²SCAN+U it is a half-metal too.", "The remaining notes are on the crystal's structure and ground state.", "The ground state's Fermi level lies about 0.9 eV above a gap of about 0.6 eV, with 2 electrons between them for every 20 atoms.", "The crystal comes out as a metal with its U, which suits insulators: a U favours moments, and an order of charges or orbitals that would open a gap can be missed."], "on_the_method": {"known_error": "In our tests HSE06 and r²SCAN disagreed on which magnets are half-metals, as on Co₂MnSi and Co₂FeSi, and we have no test of one spin's gap against measurement."}}, "run_times": {"this_property": ["HSE06 single point with band energies, 2 runs (20 atoms, 64 k-points, bands at 7 k-points, spin-polarised): 12 to 13 min each on 16 vCPUs (Intel Xeon).", "PBEsol+U single point, 6 runs (20 atoms, 12 k-points, spin-polarised): 28 to 41 s each on 4 vCPUs (Intel Xeon), summing to 3.6 min.", "PBEsol+U search for the lowest filling of the orbitals (20 atoms, 12 k-points, spin-polarised, light settings): 3.1 min on 4 vCPUs (Intel Xeon).", "Together these used 6.9 vCPU-hours."]}}